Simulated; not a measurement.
{"formula": "KAcTiS4", "space_group": "P2_1/m", "property": "electric field gradients and quadrupole couplings", "method": {"name": "r²SCAN+rVV10", "program": "dft", "known_error": "In our tests on 74 crystals, 83 quadrupole couplings of various elements lay typically 10% from the measured ones, and within 25% four times in five, though small ones can be far off."}, "notes": ["The gradients are for atoms at rest. Vzz is the tensor's principal value of largest size. A coupling is the size of eQVzz/h, for the isotope's tabulated quadrupole moment Q (Stone, IAEA, INDC(NDS)-0833, 2021). A site's number counts its element's sites in the structure's order.", "We haven't compared a gradient at Ac with measurement, so the known error doesn't cover it.", "The values leave out spin–orbit coupling.", "The remaining notes are on the crystal's structure and ground state.", "The gap in r²SCAN+rVV10 is typically 20 to 30% too narrow, by our tests."], "caution": "Some of these results are doubtful; see the notes after them.", "values": {"sites": {"K": {"Vzz_1e21_V_per_m2": 0.43, "asymmetry": 0.01, "isotope": "39K", "quadrupole_coupling_size_MHz": 0.624, "highest_NQR_line_MHz": 0.312}, "Ac": {"Vzz_1e21_V_per_m2": 18.4, "asymmetry": 0.58}, "Ti": {"Vzz_1e21_V_per_m2": -3.44, "asymmetry": 0.1, "Vzz_axis": "at 22° to its shortest bond (to S)", "isotope": "49Ti", "quadrupole_coupling_size_MHz": 20.6, "highest_NQR_line_MHz": 4.4}, "S1": {"Vzz_1e21_V_per_m2": 1.96, "asymmetry": 0.89, "isotope": "33S", "quadrupole_coupling_size_MHz": 3.29, "highest_NQR_line_MHz": 1.85}, "S2": {"Vzz_1e21_V_per_m2": -1.38, "asymmetry": 0.41, "isotope": "33S", "quadrupole_coupling_size_MHz": 2.31, "highest_NQR_line_MHz": 1.19}, "S3": {"Vzz_1e21_V_per_m2": -2.07, "asymmetry": 0.23, "isotope": "33S", "quadrupole_coupling_size_MHz": 3.47, "highest_NQR_line_MHz": 1.75}}}, "structure": {"cell": {"a": 6.984, "b": 6.686, "c": 8.688, "beta": 107.73}, "sites": [["K", "2e", 0.216, 0.25, 0.4313], ["Ac", "2e", 0.267, 0.25, 0.9442], ["Ti", "2e", 0.7115, 0.25, 0.8018], ["S", "2e", 0.8973, 0.25, 0.0648], ["S", "2e", 0.9141, 0.25, 0.6458], ["S", "4f", 0.5041, 0.0075, 0.235]], "relaxed_in": "r²SCAN+rVV10", "starting_structure": "a calculated one from the Alexandria database"}, "ground_state": {"method": "r²SCAN+rVV10", "program": "dft", "energy_above_hull_meV_per_atom": 12, "magnetic_order": "none"}, "notes_on_the_results": {"notes": ["Where the asymmetry is near 1, Vzz's sign and axis say little."]}, "run_times": {"this_property": ["r²SCAN+rVV10 single point with electric field gradients (14 atoms, 96 k-points): 16 s on 16 vCPUs (Intel Xeon)."]}}